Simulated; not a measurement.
{"formula": "Na3Ce5Cl18", "space_group": "P-6", "property": "Bader charges", "method": {"name": "r²SCAN+U (U = 1 eV on Ce), with Bader's analysis of the density", "program": "our DFT code", "known_error": "In our tests on over 100 crystals, our DFT code's and VASP's mean charges of an element differed by 0.01 e in the median, and by about 0.3 e at most, in perchlorates, where our DFT code's match a calculation with all the electrons."}, "notes": ["A Bader charge is not an oxidation state: in a salt it's usually smaller, and in an alloy it also counts how the atoms share the space.", "Our own script averages the atoms' charges, and gives any maximum of the density on a bond between two like atoms of a non-metal or metalloid to those atoms.", "The remaining notes are on the crystal's structure and ground state.", "In our tests on UO₂, CeO₂ and CeF₃, the gap in r²SCAN+U was about 1 to 3 eV too narrow (against the measured gaps in Chen and Kaltsoyannis, J. Phys. Chem. C 126, 11426, 2022; Lukens et al., Chemical Science, 2023; and Itoh et al., Journal of Luminescence, 2009).", "r²SCAN+U can choose the wrong magnetic order, or give one to a crystal that really has none."], "caution": "The crystal's structure or ground state is in some doubt; see the notes after the results.", "structure": {"cell": {"a": 7.614, "c": 12.89}, "sites": [["Na", "1a", 0, 0, 0], ["Na", "2h", "1/3", "2/3", 0.2367], ["Ce", "1f", "2/3", "1/3", 0.5], ["Ce", "2g", 0, 0, 0.3304], ["Ce", "2i", "2/3", "1/3", 0.1584], ["Cl", "3j", 0.4272, 0.0578, 0], ["Cl", "3k", 0.0257, 0.7527, 0.5], ["Cl", "6l", 0.0286, 0.7476, 0.1744], ["Cl", "6l", 0.4209, 0.0545, 0.3358]], "relaxed_in": "r²SCAN+U (U = 1 eV on Ce)", "starting_structure": "a calculated one from the Materials Project"}, "values": {"mean_charges_e": {"Na": 0.9, "Ce": 2.12, "Cl": -0.74}, "mean_basin_volumes_Å3": {"Na": 10.1, "Ce": 19.0, "Cl": 28.3}}, "ground_state": {"method": "r²SCAN+U", "program": "our DFT code", "energy_above_hull_meV_per_atom": 8, "magnetic_order": "ferrimagnetic", "kind_of_order_is_decided_in_this_method": false}, "notes_on_the_results": {"notes": ["The remaining notes are on the crystal's structure and ground state.", "The crystal's relaxation moved far from the starting structure.", "The magnetic order is undecided, since the lowest states are too close to rank with confidence."]}, "run_times": {"this_property": ["Our DFT code, r²SCAN+U single point with Bader charges (26 atoms, 72 k-points, spin-polarised): 4.5 min on 16 vCPUs (Intel Xeon)."]}}